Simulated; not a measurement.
{"formula": "Ag2MgF4", "space_group": "Cmmm", "property": "refractive index and optical absorption", "method": {"name": "r²SCAN by independent particles, moved to HSE06's gap, without excitons, local fields, phonons or spin–orbit coupling", "program": "dft", "known_error": "In our tests on 54 crystals with direct gaps over 1.2 eV, it missed the refractive index measured below the gap by 3% on average, while Abbe numbers were about a quarter too high, and absorption near the edge was often only half the measured."}, "notes": ["The onsets share the error of HSE06's gap. In our tests on 80 compounds of Cu or Ag, HSE06 missed the measured gap by 0.35 eV on average, and was usually too narrow.", "The remaining notes are on the crystal's structure and ground state.", "r²SCAN puts Cu's and Ag's filled d levels too high, so such a compound's gap is typically 1 to 2 eV too narrow, and can close."], "caution": "Some of these results are doubtful; see the notes after them.", "values": {"refractive_index_at_long_wavelengths": 1.66, "electronic_permittivity": 2.76, "refractive_index_at_589_nm": 1.69, "refractive_index_at_589_nm_by_polarisation": {"along a": 1.69, "along b": 1.66, "along c": 1.71}, "birefringence_at_long_wavelengths": 0.042, "birefringence_at_589_nm": 0.044, "abbe_number": 38, "onset_of_direct_absorption_at_1_per_μm_eV": 3.86, "onset_above_band_gap_eV": 0.62, "onset_of_direct_absorption_at_10_per_μm_eV": 6.07, "direct_absorption_at_589_nm_per_μm": 0, "efficiency_of_an_ideal_solar_cell_0.5_μm_thick_by_direct_absorption_percent": 0.6}, "structure": {"cell": {"a": 5.243, "b": 11.426, "c": 3.048}, "sites": [["Ag", "4i", 0, 0.173, 0], ["Mg", "2c", 0.5, 0, 0.5], ["F", "4g", 0.2537, 0, 0], ["F", "4j", 0, 0.3293, 0.5]], "relaxed_in": "r²SCAN", "starting_structure": "a calculated one from the Alexandria database"}, "ground_state": {"method": "r²SCAN", "program": "dft", "energy_above_hull_meV_per_atom": 41, "magnetic_order": "none"}, "notes_on_the_results": {"notes": ["Every transition is moved up by 1.44 eV, which makes the least direct gap 3.45 eV, as in HSE06. The band gap in HSE06 is 3.24 eV, and without phonons nothing is absorbed between the two.", "The transition across r²SCAN's least direct gap, at Γ, is weak: its Kane energy 2|p|²/m is 0.10 eV, as a mean over polarisations (0.00 along a, 0.00 along b and 0.30 along c). That is summed over the 2 transitions within about 0.03 eV of the lowest. The first transition at that point whose mean Kane energy is 1 eV or more lies 2.64 eV higher.", "Direct absorption that is under 1 per μm, but can still matter in a thick piece, begins at the least direct gap of 3.45 eV.", "Some polarisation reaches 1 per μm at 3.56 eV, and at 4.23 eV all of them do, a spread of 0.67 eV. By axis, it is first reached at 4.23 eV along a, 3.82 eV along b and 3.56 eV along c.", "Spin–orbit coupling, which is left out, narrows the band gap by 0.10 eV, and may move the onsets by as much."]}, "run_times": {"this_property": ["HSE06 single point with band energies (7 atoms, 96 k-points, bands at 2 k-points): 9 s on 16 vCPUs (AMD EPYC).", "r²SCAN single point with independent-particle optics (7 atoms, 192 k-points, 96-point k-mesh for the optics, 59 bands, k·p interpolation between the k-points): 28 s on 4 vCPUs (AMD EPYC).", "r²SCAN single point with independent-particle optics (7 atoms, 192 k-points, 1 k-point for the optics, 11 empty bands): 8 s on 4 vCPUs (AMD EPYC).", "Together these used 4.8 vCPU-minutes."]}}